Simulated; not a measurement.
{"formula": "KAlSnS4", "space_group": "I-4", "property": "spin–orbit splittings at the band edges", "method": {"name": "r²SCAN with spin–orbit coupling", "program": "dft", "known_error": "In our tests on 11 semiconductors with no atom heavier than tellurium, r²SCAN's split-off energies were typically 5% under the measured ones (in Carrier and Wei, arXiv:cond-mat/0403409), while its gaps are usually too narrow, and its spin splittings have had only one test against measurement (Sakano et al., arXiv:1205.3005)."}, "notes": ["The bands, and so the gap, were made self-consistent with spin–orbit coupling, with no atom moved.", "Coordinates of k are in the reciprocal axes of the conventional cell.", "The remaining notes are on the crystal's structure and ground state.", "The gap in r²SCAN+rVV10 is typically 20 to 30% too narrow, by our tests."], "values": {"r²SCAN_gap_without_the_coupling_eV": 3.38, "r²SCAN_gap_with_the_coupling_eV": 3.38, "valence_top_at": "zone-boundary point k = (0, 0, 1)", "conduction_bottom_at": "Γ", "valence_spin_splitting_meV": 0, "valence_spin_splitting_coefficient_α_eV_Å": "under 0.05", "conduction_spin_splitting_meV": 0, "conduction_spin_splitting_coefficient_α_eV_Å": "under 0.05"}, "structure": {"cell": {"a": 6.724, "c": 8.48}, "sites": [["K", "2a", 0, 0, 0], ["Al", "2c", 0, 0.5, 0.25], ["Sn", "2b", 0, 0, 0.5], ["S", "8g", 0.1783, 0.24, 0.3448]], "relaxed_in": "r²SCAN+rVV10", "starting_structure": "a calculated one from the Alexandria database"}, "ground_state": {"method": "r²SCAN+rVV10", "program": "dft", "energy_above_hull_meV_per_atom": 71, "magnetic_order": "none"}, "notes_on_the_results": {"notes": ["Without the coupling, neither edge is a threefold level that lies clear of the other bands, so no split-off energy is given.", "Spins at the valence edge: the band's two branches lie within 1 meV of each other. Near the zone-boundary point k = (0, 0, 1) they have no splitting that is linear in k, or one with a coefficient under 0.05 eV Å. The fit gives about 0.023, which is too small to be resolved here.", "Spins at the conduction edge: the band's two branches lie within 1 meV of each other. Near Γ they have no splitting that is linear in k, or one with a coefficient under 0.05 eV Å. The fit gives about 0.007, which is too small to be resolved here."]}, "run_times": {"this_property": ["r²SCAN single point, 2 runs (7 atoms): 10 s (4×4×4 k-mesh) and 14 s (192 k-points) on 4 vCPUs (Intel Xeon).", "r²SCAN single point with band energies, 2 runs (7 atoms, 4×4×4 k-mesh): 15 s (bands at 19 k-points) and 18 s (bands at 54 k-points) on 4 vCPUs (Intel Xeon).", "r²SCAN+SOC single point with band energies (7 atoms, 4×4×4 k-mesh, with a search for the band edges over many further k-points): 13 s on 16 vCPUs (Intel Xeon).", "Together these used 7.3 vCPU-minutes."]}}